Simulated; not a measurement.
{"formula": "Y5RuAu4", "space_group": "P4/mmm", "property": "Mössbauer parameters", "of": {"nucleus": "99Ru"}, "method": {"name": "r²SCAN", "program": "dft", "known_error": "In our tests its isomer shifts missed 11 measured ones by 0.06 mm/s on average, of a range of 1.9."}, "notes": ["The parameters are for atoms at rest. Velocities are for the γ ray of 89.4 keV. The coupling is eQVzz, for the excited level's tabulated quadrupole moment Q of +231 mb (Stone, IAEA, INDC(NDS)-0833, 2021).", "The isomer shift is against Ru metal, from the density at the nucleus by a straight line that is fitted to the measured shifts of 11 sites. Four of those are complex ions, which we calculated in salts of our own choice. We haven't compared this nucleus's calculated couplings with measured ones.", "Spin–orbit coupling is left out, which can move the gradients at and beside Au. In our tests it moved some heavy elements' by next to nothing, and Bi's in Bi₂Se₃ by over half."], "values": {"sites": {"Ru": {"isomer_shift_mm_per_s": -0.18, "quadrupole_coupling_mm_per_s": 0.16, "Vzz_1e21_V_per_m2": 2.02, "asymmetry": 0, "Vzz_axis": "along c"}}}, "structure": {"cell": {"a": 3.523, "c": 17.98}, "sites": [["Y", "1a", 0, 0, 0], ["Y", "2g", 0, 0, 0.2041], ["Y", "2g", 0, 0, 0.4088], ["Ru", "1d", 0.5, 0.5, 0.5], ["Au", "2h", 0.5, 0.5, 0.1008], ["Au", "2h", 0.5, 0.5, 0.3055]], "relaxed_in": "r²SCAN", "starting_structure": "a calculated one from the Alexandria database"}, "ground_state": {"method": "r²SCAN", "program": "dft", "energy_above_hull_meV_per_atom": 33, "magnetic_order": "none"}, "notes_on_the_results": {"notes": ["By Löwdin's projections, Ru's d orbitals hold 7.56 electrons, and dxy + dx²−y² − (dxz + dyz)/2 − dz² is −0.11, with z along the axis of Vzz. These counts move charge from anions to cations, so they compare only between sites with like neighbours, and to about 0.03 electron. A positive imbalance makes Vzz more positive, but uneven p orbitals, which aren't counted, often outweigh it."]}, "run_times": {"this_property": ["r²SCAN single point with electric field gradients, 2 runs (10 atoms): 11 s (900 k-points) and 17 s (1,734 k-points) on 16 vCPUs (AMD EPYC).", "r²SCAN single point (10 atoms, 392 k-points): 48 s on 4 vCPUs (Intel Xeon).", "Together these used 11 vCPU-minutes."]}}